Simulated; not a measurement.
{"formula": "Li4SnSiO6", "space_group": "C2", "property": "relaxed structure and formation energy", "method": {"name": "r²SCAN", "program": "dft", "known_error": "On oxides and halides in our tests, it missed measured formation enthalpies by 0.07 eV per atom and volumes by 1% on average. Its competing phases and elements may have used any of our builds. Put on one zero, their energies agreed within 0.13 meV per atom in nine of ten, but about one magnetic run in fifty ended in another state."}, "notes": ["A learned potential took the relaxation's first steps, and DFT finished it. No distortion of lower symmetry was looked for, except any that an order of spins or orbitals brings, so the crystal may be unstable against one.", "The values with spin–orbit coupling rest on a further run, with no atom moved. All the others leave it out.", "The hull is built from a list of measured and predicted phases of these elements, in the same method. Most of those were relaxed by a learned potential and then loosely by DFT, which in a few left the potential's cell as it was.", "A label such as Li1 counts that element's sites, in the structure's order.", "The formation energy is relative to bcc Li, grey Sn, diamond Si and O₂ molecules.", "Our list of phases has no other structure of this formula, so none was compared.", "The gap in r²SCAN is typically 20 to 30% too narrow, by our tests."], "values": {"formation_energy_eV_per_atom": -2.329, "energy_above_hull_meV_per_atom": 69, "cohesive_energy_eV_per_atom": 4.94, "band_gap_eV": 5.01, "gap_is_direct": false, "least_direct_gap_eV": 5.25, "density_g_per_cm3": 4.26, "volume_Å3_per_atom": 8.8, "magnetic_order": "none", "formation_energy_with_spin_orbit_eV_per_atom": -2.327, "band_gap_with_spin_orbit_eV": 5.01, "least_direct_gap_with_spin_orbit_eV": 5.25, "dimensions_of_bonding": 3, "is_polar": true, "nearest_neighbours_Å": {"Si–O": 1.81, "Li–O": 1.97, "Sn–O": 2.05}, "neighbours": {"Li1 and Li2": "6 O (4 at 1.97 to 2.07 and 2 at 2.35 to 2.50 Å) [LiO₆ octahedron, uneven bonds, angles 77 to 103°]", "Li3": "6 O (2 at 2.04, 2 at 2.13 and 2 at 2.29 Å) [LiO₆ octahedron, uneven bonds, angles 76 to 109°]", "Li4": "6 O (2 at 2.10, 2 at 2.11 and 2 at 2.13 Å) [LiO₆ octahedron, angles 76 to 98°]", "Sn": "6 O at 2.05 Å [SnO₆ octahedron, angles 76 to 96°]", "Si": "6 O (4 at 1.81 and 2 at 1.84 Å) [SiO₆ octahedron]", "O1 and O2": "1 Si at 1.81 to 1.84 Å, 4 Li at 1.97 to 2.35 Å and 1 Sn at 2.05 Å", "O3": "1 Si at 1.81 Å, 1 Sn at 2.05 Å and 4 Li (1 at 2.07, 2 at 2.13 and 1 at 2.50 Å)"}, "shortest_distances_of_other_pairs_Å": {"Li–Li": 2.66, "Li–Si": 2.81, "Li–Sn": 2.91, "Sn–Si": 2.91}, "lowest_mixture_of_other_formulas": [{"formula": "Li2SiO3", "space_group": "Cmc2_1", "share_of_atoms": 0.5, "formation_energy_eV_per_atom": -2.734, "structure_is_from": "the Materials Project"}, {"formula": "Li2SnO3", "space_group": "C2/c", "share_of_atoms": 0.5, "formation_energy_eV_per_atom": -2.061}], "energy_above_that_mixture_meV_per_atom": 69}, "structure": {"cell": {"a": 5.031, "b": 8.793, "c": 5.038, "beta": 108.67}, "sites": [["Li", "2a", 0, 0, 0], ["Li", "2a", 0, 0.3021, 0], ["Li", "2a", 0, 0.6261, 0], ["Li", "2b", 0, 0.4732, 0.5], ["Sn", "2b", 0, 0.8078, 0.5], ["Si", "2b", 0, 0.1409, 0.5], ["O", "4c", 0.2112, 0.9906, 0.7231], ["O", "4c", 0.2241, 0.1447, 0.2823], ["O", "4c", 0.2251, 0.2829, 0.7226]], "relaxed_in": "r²SCAN", "before_relaxation": {"source": "a calculated one from the Open Quantum Materials Database", "space_group": "C2", "cell": {"a": 5.051, "b": 8.812, "c": 5.045, "beta": 108.92}, "sites": [["Li", "2a", 0, 0, 0], ["Li", "2a", 0, 0.3075, 0], ["Li", "2a", 0, 0.6302, 0], ["Li", "2b", 0, 0.4763, 0.5], ["Sn", "2b", 0, 0.8109, 0.5], ["Si", "2b", 0, 0.144, 0.5], ["O", "4c", 0.2147, 0.9937, 0.7259], ["O", "4c", 0.2235, 0.1466, 0.2813], ["O", "4c", 0.2254, 0.2873, 0.7258]]}}, "notes_on_the_results": {"notes": ["Through their 6 O, Li1 to Li3 each share edges with 8 Li, 2 Sn and 2 Si, and corners with 2 Li (Li–O–Li 166 to 169°), 2 Sn and 2 Si. Through its 6 O, Li4 shares edges with 6 Li, 3 Sn and 3 Si, and corners with 6 Li (Li–O–Li 166 to 169°). Through its 6 O, Sn shares edges with 9 Li and 3 Si, and corners with 6 Li. Through its 6 O, Si shares edges with 9 Li and 3 Sn, and corners with 6 Li.", "No moments survive from a start with parallel spins.", "The band gap is indirect, from the zone-boundary point k = (0, 1, 0) to Γ. The least direct gap lies at Γ. Here k is in the reciprocal axes of the conventional cell."]}, "run_times": {"relaxation_and_ground_state": ["The learned potential PET-MAD, first guess at the structure, which DFT may not use (12 atoms): 13 s on 4 vCPUs (Intel Xeon).", "r²SCAN single point, 3 runs (12 atoms): from 7 s (4×4×4 k-mesh) to 22 s (360 k-points) on 4 vCPUs (Intel Xeon), summing to 43 s.", "r²SCAN relaxation (12 atoms, 100 k-points, 5 steps): 14 s on 4 vCPUs (Intel Xeon).", "r²SCAN single point with band energies, 2 runs (12 atoms, 100 k-points): 12 s (bands at 20 k-points) and 21 s (bands at 150 k-points) on 4 vCPUs (Intel Xeon).", "r²SCAN+SOC single point with band energies (12 atoms, 4×4×4 k-mesh, bands at 12 k-points): 11 s on 16 vCPUs (Intel Xeon).", "Together these used 9.8 vCPU-minutes."]}}